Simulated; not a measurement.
{"formula": "Sc5Hf5Ge6", "space_group": "Amm2", "property": "orbital make-up of the electronic states", "method": {"name": "r²SCAN, with Löwdin's projections of the states", "program": "our DFT code", "known_error": "In our tests on 61 crystals, our DFT code and VASP agreed within 0.05 eV on a centre and 1 point on a share nine times in ten, but another choice of orbitals often changes a share by 10 to 60% of itself, and typically moves a centre by 0.1 eV, or by 0.3 for an early metal's d and 0.7 for a metal's p."}, "notes": ["Our DFT code projects the states on free atoms' orbitals, made orthogonal by Löwdin's method, and our own script averages over energy, so counts and shares are approximate.", "A shell's centre is the mean energy of the middle 80% of its filled states, over all its element's atoms, and its marks are the means around their 10% and 90% points. Its count includes its share of the bonds, so a formally empty shell has one too.", "Energies are from the Fermi level, and states are counted down to −17 eV. A shell may have gaps between its marks, so its centre is a mean and needn't be a level. Weight in a distant band can pull a mark far out, and the centre too.", "Densities of states are of both spins, and are converged to about 5%, except beside narrow peaks and in dips. Those at the Fermi level are averaged over about 0.1 eV, so beside a steep edge they take in its tail.", "The rest of the states lies in shells that aren't named, such as most elements' outer s, or in no orbital, as between the atoms. Most metals' empty p shells aren't projected on, so their neighbours' counts and shares take in part of that weight.", "The d shell of Sc is wide enough to take in part of the neighbours' states, so its weight in the filled states and at the Fermi level can be too high.", "These states are calculated without spin–orbit coupling, which would split Hf 5d."], "structure": {"cell": {"a": 5.641, "b": 13.709, "c": 7.94}, "sites": [["Sc", "2a", 0, 0, 0], ["Sc", "8f", 0.2508, 0.1669, 0.2533], ["Hf", "2b", 0.5, 0, 0.5073], ["Hf", "4d", 0, 0.1235, 0.6279], ["Hf", "4e", 0.5, 0.1234, 0.8746], ["Ge", "2a", 0, 0, 0.363], ["Ge", "2b", 0.5, 0, 0.1408], ["Ge", "4d", 0, 0.1943, 0.9476], ["Ge", "4e", 0.5, 0.1949, 0.5575]], "relaxed_in": "r²SCAN", "starting_structure": "a calculated one from the Materials Project"}, "values": {"filled_shells": {"Sc 3d": {"electrons_per_atom": 1.9, "centre_eV": -1.98, "lower_mark_eV": -6.1, "upper_mark_eV": -0.3}, "Hf 5d": {"electrons_per_atom": 3.0, "centre_eV": -2.07, "lower_mark_eV": -6.1, "upper_mark_eV": -0.4}, "Ge 4s": {"electrons_per_atom": 1.3, "centre_eV": -9.12, "lower_mark_eV": -10.2, "upper_mark_eV": -6.4}, "Ge 4p": {"electrons_per_atom": 3.2, "centre_eV": -2.96, "lower_mark_eV": -5.0, "upper_mark_eV": -1.6}}, "states_at_the_fermi_level_per_eV_per_atom": 0.39, "mean_states_per_eV_per_atom_in_ranges_from_the_fermi_level": {"−1.5 to 0 eV": 0.47, "−0.3 to 0 eV": 0.41, "0 to 0.3 eV": 0.56, "0 to 1.5 eV": 0.72}, "shares_at_the_fermi_level_percent": {"Sc 3d": 50, "Hf 5d": 39, "Ge 4p": 5, "the rest": 5}, "states_at_the_fermi_level_per_eV_per_atom_of_its_element": {"Sc 3d": 0.63, "Hf 5d": 0.49, "Ge 4s": 0.003, "Ge 4p": 0.052}}, "ground_state": {"method": "r²SCAN", "program": "our DFT code", "energy_above_hull_meV_per_atom": 23, "magnetic_order": "none"}, "notes_on_the_results": {"notes": ["Within 1.5 eV of the Fermi level the density of states, per eV and atom and averaged over about 0.1 eV, is highest (1.06) at +0.85 eV. It stays above half of that from +0.12 to +1.28 eV. Within 1.5 eV of the Fermi level it is lowest (0.32) at +1.45 eV."]}, "run_times": {"this_property": ["Our DFT code, r²SCAN single point with density of states (16 atoms, 175 k-points, 1,200-point k-mesh for the density of states): 3.9 min on 16 vCPUs (Intel Xeon)."]}}